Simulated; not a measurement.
{"title": "Diffusion of Ge through IrAl, by Ir vacancies", "series": ["Ge in intermetallic compounds, on a host atom's site", "Guests in IrAl, on the Ir site"], "method": "Plane-wave PAW DFT in our DFT code, in a neutral periodic cell of the ideal crystal, of fixed size, at 0 K, with no zero-point energy or spin–orbit coupling. The learned potential PET-OMat-S 1.0 proposed starting structures, and gives none of the values. r²SCAN relaxed them with quicker settings: a 2×2×2 k-mesh, a smearing of 0.2 eV, coarser grids, larger cores for a host's late metals, and plane waves that fade out around 390 eV. r²SCAN's energies are single points at those structures, on a 5×5×5 mesh (interpolated from a coarser one) with that cutoff at 570 eV and a search for lower electronic and magnetic states, and are extrapolated from a smearing of 0.1 eV to none. PBEsol, RPBE and optB86b-vdW gave single points on the coarse mesh, with spin only where r²SCAN has moments and with those structures stretched to each one's own lattice, and take r²SCAN's correction for the mesh. As a second code, VASP repeated r²SCAN's single points on the coarse mesh, at 600 eV and with its own PAW datasets, and takes the same correction. It's left out where its run seems to have lost the guest's moment, or didn't converge.", "search": "The potential found 7 forms and tried 44 paths between them. r²SCAN then made 10 relaxations, screened the saddles that could matter by single points, and made 6 climbing-image elastic bands, from bent starts. No saddle's vibrations were calculated. The search allows one vacancy, within 5.4 Å of the guest, and at most one host atom on a wrong site, so it leaves out clusters of vacancies. This is diffusion through the perfect lattice, while in a real film grain boundaries are often much faster.", "definitions": "The migration barrier is the highest saddle of the lowest path found on which the guest can travel without end, over the defect's lowest form. The pair has to travel as a whole, so the vacancy must also get round the guest, or leave it and come back. A binding energy is positive where the two attract. The activation energies are the highest saddle over the lone guest on its site, with and without the cost of making the vacancy, and hold at low temperature while few guests are paired. But where a vacancy costs less than the binding energy, most guests on these sites are paired in equilibrium, so the one with equilibrium vacancies counts from the pair, and equals the migration barrier. Clusters aren't allowed for. A guest that prefers another sort of site has to pay that difference too. A removed host atom joins its own pure element (face-centred cubic Ir; face-centred cubic Al), so energies for different sites aren't for one equilibrium. A relaxation volume is by how much the defect would swell a free crystal, and directions are on the conventional cell's three axes.", "known_errors": "Against measurements, the main method's activation energies with equilibrium vacancies, taken at a pure element's chemical potential or midway between the two and not at these records' narrower limits, were 51% off on average (2.25 eV, and at worst 101% too high, for Mo in MoSi₂) for 10 cases in TiC, ZrC, NbC, NiAl, MoSi₂, TiSi₂, CoSi₂ and TiN, and 9 were too high. That misses our mark for the values. The other functionals erred alike. The cell's size and the search's limits explain a part. The rest, which wasn't tested, is probably that real samples are off stoichiometry, and diffuse by clusters of defects or along boundaries. So diffusion in a real film may be many decades faster. The barrier wasn't checked apart from the other terms. In tests, a final mesh 1.6 times as dense moved 9 barriers by 0.01 eV on average (0.4% of their size, and 0.03 eV at most), and 21 vacancies' formation energies by 0.03 eV on average (1.4% of their size, and 0.13 eV at most). Cells of twice the size moved 14 barriers by 0.09 eV on average (3.0% of their size, and 0.39 eV at most), and 12 vacancies' formation energies by 0.07 eV on average (2.3% of their size, and 0.29 eV at most). VASP in our DFT code's place moved 7 barriers by 0.01 eV on average (0.3% of their size, and 0.02 eV at most), and 4 vacancies' formation energies by 0.01 eV on average (0.3% of their size, and 0.02 eV at most). The search can miss a lower path or form. Of 53 routes that a test searched again, twice as hard and with other potentials, 4 ended with a saddle or a resting form over 0.1 eV lower, and 2 with one that much higher, by up to 23% of the barrier. Binding energies are less sure in proportion. The denser mesh moved 7 of them by 0.03 eV on average (9% of their size, and 0.06 eV at most), and the larger cells moved 10 by 0.04 eV (10%, and 0.14 eV at most).", "doubts": ["Some of these results are doubtful; see the notes after them."], "host": {"name": "IrAl", "structure": "CsCl type", "space_group": "Pm-3m (221)", "r²SCAN lattice constants, Å": [2.994, 2.994, 2.994], "r²SCAN bulk modulus, GPa": 250, "supercell": "108 sites, at least 12.7 Å from their images", "formation energy, eV per atom": {"r²SCAN": -1.04, "PBEsol": -0.93, "RPBE": -0.92, "optB86b-vdW": -0.93, "r²SCAN in VASP": -1.04}, "r²SCAN mean Bader charges, e": {"Ir": -2.33, "Al": 2.33}}, "values": {"migration barrier, eV": {"r²SCAN": 4.64, "PBEsol": 4.44, "RPBE": 4.09, "optB86b-vdW": 4.19, "r²SCAN in VASP": 4.63}, "vacancy's formation energy, eV": {"against pure Ir": {"r²SCAN": 0.61, "PBEsol": 0.62, "RPBE": 0.56, "optB86b-vdW": 0.57, "r²SCAN in VASP": 0.65}}, "binding energy of the lowest pair, eV": {"r²SCAN": 0.07, "PBEsol": 0.04, "RPBE": 0.02, "optB86b-vdW": 0.03, "r²SCAN in VASP": 0.07}, "activation energy at a fixed concentration of vacancies, eV": {"r²SCAN": 4.57, "PBEsol": 4.4, "RPBE": 4.07, "optB86b-vdW": 4.17, "r²SCAN in VASP": 4.56}, "r²SCAN binding energy of a pair 5.19 Å apart, eV": 0.07, "the path's highest hop that moves the guest": {"in which": "an atom of Al moves 2.32 Å and the guest moves 2.2 Å", "its top over the lowest pair, eV": {"r²SCAN": 1.1, "PBEsol": 1.11, "RPBE": 1.04, "optB86b-vdW": 1.1, "r²SCAN in VASP": 1.1}}, "directions": "That barrier is for travel in all three dimensions.", "agreement": "r²SCAN, PBEsol, RPBE and optB86b-vdW put the migration barrier from 4.09 to 4.64 eV, a spread of 12% of r²SCAN's value."}, "rates": {"about": "Each is log₁₀ of a rate in s⁻¹, as ν exp(−E/kT) with that functional's energy. ν is 3.6 THz, the frequency in a sine-shaped well of the limiting hop's r²SCAN height, length and mass. That leaves out the entropy and the number of equivalent hops, which can add two or more decades, and an error of 0.1 eV is 0.75 decades at 400 °C.", "one pair's passages over the highest saddle": {"100 °C": {"r²SCAN": -50.1, "PBEsol": -47.4, "RPBE": -42.7, "optB86b-vdW": -44.1}, "400 °C": {"r²SCAN": -22.2, "PBEsol": -20.7, "RPBE": -18.1, "optB86b-vdW": -18.8}, "800 °C": {"r²SCAN": -9.2, "PBEsol": -8.3, "RPBE": -6.7, "optB86b-vdW": -7.1}}}, "the lowest form, in r²SCAN": {"form": "The guest is on a site of Ir, 0.32 Å from its centre. Empty site: Ir (4.9 Å from the guest).", "guest's nearest atoms' distances, Å": {"Al": [2.58, 2.58, 2.58, 2.69, 2.7, 2.7, 2.7, 2.82], "Ir": [2.8, 2.8, 2.8, 3.24, 3.24, 3.25]}, "guest's Bader charge, e": -0.72, "guest's Bader volume, Å³": 17.4, "guest's moment, μB": 0.0, "relaxation volume, Å³": -0.7, "atoms around the guest (x y z from it, Å)": "Al -1.35 -1.74 1.35; Al 1.74 1.35 1.35; Al -1.35 1.35 -1.74; Al -1.56 1.56 1.55; Al 1.68 -1.68 1.29; Al -1.29 -1.67 -1.68; Al 1.67 1.29 -1.68; Ir -2.79 -0.16 -0.16; Ir 0.16 2.79 -0.16; Ir 0.16 -0.16 2.79; Al 1.63 -1.63 -1.63; Ir 0.18 -3.23 -0.18; Ir 3.23 -0.18 -0.18; Ir 0.18 -0.18 -3.24"}, "the highest saddle, in r²SCAN": {"on a hop in which": "an atom of Ir moves 3.05 Å", "guest's nearest atoms' distances, Å": {"Al": [2.35, 2.4, 2.56, 2.57, 2.62, 2.84, 2.85, 2.87], "Ir": [2.64, 2.73, 2.73]}, "guest's Bader charge, e": -0.97, "guest's Bader volume, Å³": 17.3, "guest's moment, μB": 0.0, "relaxation volume, Å³": 6.8, "atoms around the guest (x y z from it, Å)": "Al -1.23 1.58 1.23; Al 1.41 -1.34 -1.41; Al 1.27 -1.21 1.86; Al -1.87 -1.21 -1.27; Al 1.28 1.90 -1.28; Ir -0.23 -2.62 0.24; Ir 2.71 0.28 0.23; Ir -0.23 0.28 -2.71; Al 1.30 1.83 1.75; Al -1.75 1.83 -1.30; Al -1.91 -0.99 1.91; Ir -3.32 0.35 0.22; Ir -0.22 0.34 3.32; Ir -0.20 3.46 0.20"}, "path": {"about": "Energies here are r²SCAN's with the quicker settings, over form A, which is the lowest with the final ones. These hops can be repeated without end, and each round advances the guest by 2.12 Å along [1 1 0] on average.", "forms": {"A": {"energy, eV": 0.0, "form": "The guest is on a site of Ir, 0.32 Å from its centre. Empty site: Ir (4.9 Å from the guest)."}, "B": {"energy, eV": 0.11, "form": "The guest is on a site of Ir, 0.12 Å from its centre. Empty site: Ir (4.1 Å from the guest)."}, "C": {"energy, eV": 0.66, "form": "The guest is on a site of Al, 0.3 Å from its centre. Empty or shared site: Ir (2.3 Å from the guest). An atom of Al (2.7 Å from the guest) stands on a site of Ir."}}, "hops": [{"from": "A", "to": "B", "in which": "an atom of Ir moves 3.05 Å", "top, eV": 4.67}, {"from": "B", "to": "C", "in which": "an atom of Al moves 2.32 Å and the guest moves 2.2 Å", "top, eV": 1.07}, {"from": "C", "to": "C", "in which": "an atom of Al moves 2.45 Å and an atom of Al moves 2.45 Å", "top, eV": 2.14}, {"from": "C", "to": "B", "in which": "an atom of Al moves 2.32 Å and the guest moves 2.2 Å", "top, eV": 1.07}, {"from": "B", "to": "A", "in which": "an atom of Ir moves 3.05 Å", "top, eV": 4.67}]}, "notes_on_the_results": {"doubts": ["In r²SCAN this ideal crystal would gain by forming vacancies at any chemical potentials, so a real one probably differs from it, and nothing is given for an equilibrium.", "A host atom's hop limits the path, and atoms can take wrong sites well under its top. Cycles with two host atoms on wrong sites weren't tried, so the barrier is an upper bound."]}, "run_times": ["r²SCAN relaxation of the perfect supercell, in our DFT code (108 atoms): 48 s on 16 vCPUs (AMD EPYC).", "r²SCAN single points at the full cutoff, on the fine mesh with a search for lower electronic states, and on the coarse mesh, in our DFT code, 7 runs (107 to 108 atoms): 36 to 56 s each on one H100.", "single points in PBEsol, RPBE, optB86b-vdW, in our DFT code, 4 runs (107 to 108 atoms): 11 to 54 s each on one H100.", "relaxations of a reference crystal or molecule in each functional, in our DFT code, 8 runs (1 to 8 atoms): 6 to 21 s each on 8 vCPUs (AMD EPYC, AMD EPYC 9755, Intel Xeon Platinum 8488C).", "a search for forms and paths with the learned potential PET-OMat-S 1.0, which only proposes structures (107 atoms): 357 s on 8 vCPUs (Intel Xeon).", "a stretch of the search for the lowest path, which is many r²SCAN relaxations and elastic bands, in our DFT code (107 atoms): 135 s on one H100.", "a search for single sites' forms with the learned potential PET-OMat-S 1.0, which only proposes structures, 2 runs (107 to 108 atoms): 33 to 259 s each on 4 vCPUs (Intel Xeon).", "r²SCAN relaxations of one site, in our DFT code, 2 runs (107 to 108 atoms): 35 to 62 s each on 8 vCPUs (AMD EPYC, Intel Xeon Platinum 8488C)."]}